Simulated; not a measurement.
{"formula": "SrGeTeO6", "space_group": "P312", "property": "surface energy and band edges", "of": {"face": "(1 1 -2 0)", "termination": "2 O, with O at 0.36 Å beneath it as cut"}, "method": {"name": "r²SCAN on a slab, with HSE06 for the band edges that are marked so", "program": "dft", "known_error": "In our tests on ten faces, ionisation energies were on average 0.4 eV off in HSE06 and 0.8 in r²SCAN, and up to 1.1 and 1.7 too low (MgO), and seven faces' affinities 0.3 and 0.4 eV off on average, and up to 0.9 and 1.2; the surface energy is untested."}, "notes": ["The band edges are the crystal's own, and leave out the face's states in the gap.", "The cut breaks 4.2 Ge–O (1.90 Å), 4.2 Sr–O (2.54 Å) and 4.2 Te–O (1.93 Å) bonds per nm², for the two new faces together.", "The slab is bare and stoichiometric. A learned potential (PET-OMat) chose its cut and starting positions, from which r²SCAN relaxed it, with its middle held. A reconstruction may have been missed.", "The values leave out spin–orbit coupling.", "The remaining notes are on the crystal's structure and ground state.", "The gap in r²SCAN is typically 20 to 30% too narrow, by our tests."], "caution": "Some of these results are doubtful; see the notes after them.", "structure": {"cell": {"a": 5.079, "c": 5.442}, "sites": [["Sr", "1a", 0, 0, 0], ["Ge", "1d", "1/3", "2/3", 0.5], ["Te", "1f", "2/3", "1/3", 0.5], ["O", "6l", 0.004, 0.3823, 0.6977]], "relaxed_in": "r²SCAN", "starting_structure": "a measured one from the Crystallography Open Database", "slab": {"atoms": 63, "thickness_A": 17.8, "surface_cell": {"a": 5.44, "b": 8.8, "gamma": 90.0}}}, "values": {"surface_energy_J_per_m2": 1.26, "ionisation_energy_eV": 8.03, "electron_affinity_eV": 4.03, "ionisation_energy_hse06_eV": 8.86, "electron_affinity_hse06_eV": 3.73, "gap_at_face_eV": 2.47, "filled_surface_states_above_valence_top_eV": 0.97, "empty_surface_states_below_conduction_bottom_eV": 0.56, "tensile_surface_stress_averaged_over_directions_N_per_m": 1.0, "outer_atoms_move_out_from_slab_middle_A": {"O": 0.07}}, "ground_state": {"method": "r²SCAN", "program": "dft", "energy_above_hull_meV_per_atom": 0, "magnetic_order": "none"}, "notes_on_the_results": {"notes": ["The face's states suggest that broken Ge–O bonds are left dangling, and a face that rebonds can have a far lower energy and other band edges."]}, "run_times": {"this_property": ["The learned potential PET-OMat, first guess at the structure, which DFT may not use (9 atoms): 9 s on 4 vCPUs (Intel Xeon).", "The learned potential PET-OMat, screening and relaxations of candidate slabs, 4 runs (at most 128 atoms): from 86 s (1 face) to 7.0 min (13 faces) on 16 vCPUs, summing to 12 min.", "r²SCAN single point, 11 runs: from 9 s (9 atoms, 96 k-points) to 2.1 min (45 atoms, 6 k-points, cell with vacuum) on 4 vCPUs, summing to 10 min.", "r²SCAN single point, 5 runs (cell with vacuum): from 21 s (54 atoms, 6 k-points) to 1.9 min (45 atoms, 88 k-points) on 16 vCPUs (AMD EPYC), summing to 3.9 min.", "r²SCAN relaxation in a fixed cell, 5 runs (cell with vacuum): from 25 s (45 atoms, 6 k-points, 7 steps) to 51 s (81 atoms, 6 k-points, 6 steps) on 16 vCPUs (AMD EPYC), summing to 2.9 min.", "r²SCAN relaxation in a fixed cell (72 atoms, 8 k-points, cell with vacuum, 4 steps): 96 s on 4 vCPUs (AMD EPYC 9R45).", "r²SCAN single point with band energies (72 atoms, 12 k-points, bands at 22 k-points, cell with vacuum): 6 s on one H100 GPU.", "r²SCAN single point with band energies (9 atoms, 4×4×4 k-mesh, bands at 1 k-point): 4 s on 4 vCPUs (Intel Xeon 6975P-C).", "r²SCAN single point with band energies, 2 runs (cell with vacuum): 70 s (63 atoms, 12 k-points, bands at 22 k-points) and 1.7 min (81 atoms, 9 k-points, bands at 16 k-points) on 16 vCPUs (AMD EPYC).", "HSE06 single point with band energies (9 atoms, 4×4×4 k-mesh, bands at 1 k-point): 15 s on 16 vCPUs (Intel Xeon).", "HSE06 single point, 3 runs (cell with vacuum): from 11 min (45 atoms, 6 k-points) to 69 min (54 atoms, 4 k-points) on 16 vCPUs (AMD EPYC), summing to 97 min.", "Together these used 32 vCPU-hours and 6 s of an H100.", "These runs were for 4 cuts of its faces together."]}}